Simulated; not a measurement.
{"formula": "CsRbAuSb", "space_group": "P2_1/m", "property": "refractive index and optical absorption", "method": {"name": "r²SCAN+rVV10 by independent particles, moved to HSE06's gap, without excitons, local fields, phonons or spin–orbit coupling", "program": "dft", "known_error": "In our tests on 54 crystals with direct gaps over 1.2 eV, it missed the refractive index measured below the gap by 3% on average, while Abbe numbers were about a quarter too high, and absorption near the edge was often only half the measured."}, "notes": ["If p, d or f levels of Au and Sb form a band edge, spin–orbit coupling mixes them, which can brighten a weak or forbidden transition, though not one that parity forbids, and can shrink the spread between polarisations.", "The onsets share the error of HSE06's gap. In our tests on 150 semiconductors to which it gave 1 to 4 eV, HSE06 missed the measured gap by 0.3 eV on average, and was up to about 1 eV too narrow in ionic ones.", "The remaining notes are on the crystal's structure and ground state.", "Without spin–orbit coupling, a narrow gap in r²SCAN+rVV10 of a compound of Sb, Te, Hg or Tl can be too wide as well as too narrow."], "caution": "Some of these results are doubtful; see the notes after them.", "values": {"refractive_index_at_long_wavelengths": 2.66, "electronic_permittivity": 7.09, "refractive_index_at_589_nm": 3.43, "refractive_index_at_589_nm_by_polarisation": {"at 21° from a": 2.67, "at 41° from c": 3.61, "along b": 3.9}, "birefringence_at_long_wavelengths": 0.483, "birefringence_at_589_nm": 1.233, "abbe_number": null, "onset_of_direct_absorption_at_1_per_μm_eV": 1.61, "onset_above_band_gap_eV": 0.11, "onset_of_direct_absorption_at_10_per_μm_eV": 2.3, "direct_absorption_at_589_nm_per_μm": 6.3, "efficiency_of_an_ideal_solar_cell_0.5_μm_thick_by_direct_absorption_percent": 26.3}, "structure": {"cell": {"a": 6.425, "b": 6.957, "c": 7.38, "beta": 110.24}, "sites": [["Cs", "2e", 0.4629, 0.25, 0.8553], ["Rb", "2e", 0.8152, 0.25, 0.5404], ["Au", "2a", 0, 0, 0], ["Sb", "2e", 0.2109, 0.25, 0.2726]], "relaxed_in": "r²SCAN+rVV10", "starting_structure": "a calculated one from the Open Quantum Materials Database"}, "ground_state": {"method": "r²SCAN+rVV10", "program": "dft", "energy_above_hull_meV_per_atom": 0, "magnetic_order": "none"}, "notes_on_the_results": {"notes": ["Every transition is moved up by 0.29 eV, which makes the least direct gap 1.51 eV, as in HSE06. That is also its band gap, to within 0.02 eV.", "The transition across r²SCAN+rVV10's least direct gap, at Γ, is weak: its Kane energy 2|p|²/m is 0.30 eV, as a mean over polarisations. The first transition at that point whose mean Kane energy is 1 eV or more lies 1.22 eV higher.", "Some polarisation reaches 1 per μm at 1.52 eV, and at 1.92 eV all of them do, a spread of 0.40 eV. The first polarisation lies at 17° from a and the last along b, 90° apart.", "Up to 9 eV, the mean ε₂, smoothed by 0.1 eV, has a peak of 13 at 3.0 eV.", "Light of 589 nm lies above the direct gap, so the index there is the real part of a complex one, which we haven't tested and which can change fast with the wavelength. The mean index rises by 0.5872 from 656 to 486 nm, for an Abbe number of 4.1, which doesn't count, since the crystal absorbs at or near those wavelengths.", "Sunlight (AM1.5G) offers 28.9 mA/cm² above the band gap of 1.50 eV, of which a film 500 nm thick on a mirror, with no reflection at its front, absorbs 23.8. With only the radiative loss of a perfect absorber with that gap, a film's efficiency would be 26.3%.", "Spin–orbit coupling, which is left out, narrows the least direct gap by 0.05 eV, and may move the onsets by as much."]}, "run_times": {"this_property": ["HSE06 single point with band energies (8 atoms, 48 k-points, bands at 7 k-points): 39 s on 16 vCPUs (Intel Xeon).", "r²SCAN+rVV10 single point with independent-particle optics (8 atoms, 60 k-points, 105 bands, k·p interpolation between the k-points): 94 s on 4 vCPUs (Intel Xeon).", "r²SCAN+rVV10 single point with independent-particle optics (8 atoms, 60 k-points, 1 k-point for the optics, 15 empty bands): 85 s on 4 vCPUs (Intel Xeon).", "Together these used 22 vCPU-minutes."]}}